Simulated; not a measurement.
{"formula": "SnW3(PO4)6", "space_group": "P1", "property": "surface energy and band edges", "of": {"face": "(0 0 1)", "terminations": ["2 O, with Sn at 0.11 Å beneath it as cut", "O, with 2 O at 0.79 Å beneath it as cut"]}, "method": {"name": "r²SCAN+U (U = 3 eV on W) on a slab", "program": "dft"}, "notes": ["The cut breaks 4.7 Sn–O (2.02 to 2.03 Å), 3.1 P–O (1.53 to 1.57 Å) and 1.6 W–O (1.97 Å) bonds per nm², for the two new faces together.", "The slab's two sides differ, so its energy and stress are their means, and any pair of numbers is in the order of the terminations.", "In the slab's middle, the orbitals that have a U started from the crystal's own filling. Near its faces they went on from a thinner slab's, which had started from that too. The free atoms were slightly shaken. The outer ions' other fillings weren't searched, and one may lie lower.", "The slab is bare and stoichiometric. A learned potential (PET-OMat) chose its cut and starting positions, from which r²SCAN+U relaxed it, with its middle held.", "The values leave out spin–orbit coupling.", "The remaining notes are on the crystal's structure and ground state.", "The gap in r²SCAN+U may be too narrow, but a U on Mo or W can also open a gap in a crystal that is really a metal.", "The magnetic orders were compared without spin–orbit coupling, which is strong on W, and can change which is lowest.", "r²SCAN+U can choose the wrong magnetic order, or give one to a crystal that really has none.", "With a U, an order of the d orbitals can distort a crystal far more than it really does."], "caution": "Some of these results are doubtful; see the notes after them.", "values": {"mean_surface_energy_J_per_m2": null, "ionisation_energy_eV": null, "electron_affinity_eV": null}, "structure": {"cell": {"a": 8.566, "b": 8.582, "c": 8.921, "alpha": 118.7, "beta": 90.19, "gamma": 119.73}, "sites": [["Sn", "1a", 0, 0, 0], ["W", "1a", 0.2922, 0.5876, 0.8714], ["W", "1a", 0.5013, 0.9992, 0.5053], ["W", "1a", 0.7828, 0.5795, 0.3591], ["P", "1a", 0.1051, 0.7911, 0.1826], ["P", "1a", 0.1808, 0.7939, 0.686], ["P", "1a", 0.3916, 0.5062, 0.1889], ["P", "1a", 0.6162, 0.508, 0.6873], ["P", "1a", 0.6749, 0.0721, 0.1796], ["P", "1a", 0.8945, 0.0743, 0.6809], ["O", "1a", 0.0192, 0.6751, 0.5205], ["O", "1a", 0.0891, 0.274, 0.7309], ["O", "1a", 0.1206, 0.968, 0.1692], ["O", "1a", 0.1419, 0.6496, 0.0135], ["O", "1a", 0.1767, 0.9601, 0.8554], ["O", "1a", 0.1854, 0.6267, 0.7033], ["O", "1a", 0.1948, 0.3221, 0.153], ["O", "1a", 0.2626, 0.8986, 0.3502], ["O", "1a", 0.3688, 0.9243, 0.6551], ["O", "1a", 0.3964, 0.5583, 0.0464], ["O", "1a", 0.4482, 0.7078, 0.3734], ["O", "1a", 0.4565, 0.5422, 0.7436], ["O", "1a", 0.4941, 0.9029, 0.016], ["O", "1a", 0.542, 0.4613, 0.1926], ["O", "1a", 0.5501, 0.2879, 0.6485], ["O", "1a", 0.6265, 0.0624, 0.3448], ["O", "1a", 0.6277, 0.5121, 0.5212], ["O", "1a", 0.739, 0.2902, 0.2188], ["O", "1a", 0.7453, 0.1202, 0.6626], ["O", "1a", 0.7992, 0.6759, 0.845], ["O", "1a", 0.8282, 0.0309, 0.1515], ["O", "1a", 0.8614, 0.8857, 0.4995], ["O", "1a", 0.8774, 0.029, 0.8277], ["O", "1a", 0.9148, 0.6399, 0.183]], "relaxed_in": "r²SCAN+U (U = 3 eV on W)", "starting_structure": "a calculated one from the Materials Project", "slab": {"atoms": 102, "thickness_A": 22.3, "surface_cell": {"a": 8.57, "b": 8.61, "gamma": 120.0}}}, "ground_state": {"method": "r²SCAN+U", "program": "dft", "energy_above_hull_meV_per_atom": 5, "magnetic_order": "ferromagnetic"}, "notes_on_the_results": {"notes": ["Those differ slightly, which adds to the error of any difference between the runs, and can by itself fail a check.", "The slab, or the cell that it's set against, may not have kept the crystal's state of spins and orbitals, since the slab has under a quarter of that cell's gap. So its figures are unreliable, and none is given as a value.", "The remaining notes are on the crystal's structure and ground state.", "The crystal's relaxation began in space group R3 with 34 atoms in the primitive cell, and didn't keep that symmetry."], "on_the_method": {"known_error": "None applies, since it gives no value."}}, "run_times": {"this_property": ["The learned potential PET-OMat, first guess at the structure, which DFT may not use (34 atoms): 17 s on 4 vCPUs (AMD EPYC).", "The learned potential PET-OMat, screening and relaxations of candidate slabs, 5 runs: from 3.0 min (at most 96 atoms, 1 face) to 14 min (at most 96 atoms, 7 faces) on 16 vCPUs, summing to 37 min.", "r²SCAN+U single point, 21 runs (spin-polarised): from 28 s (34 atoms, 36 k-points) to 30 min (102 atoms, 49 k-points, cell with vacuum) on 16 vCPUs, summing to 2.8 h.", "r²SCAN+U relaxation in a fixed cell, 11 runs (spin-polarised): from 73 s (34 atoms, 36 k-points, 8 steps) to 35 min (102 atoms, 25 k-points, cell with vacuum, 27 steps) on 16 vCPUs, summing to 75 min.", "r²SCAN+U single point with band energies, 2 runs (spin-polarised): 26 s (34 atoms, 3×3×3 k-mesh, bands at 1 k-point) and 5.9 min (102 atoms, 16 k-points, bands at 20 k-points, cell with vacuum) on 16 vCPUs (AMD EPYC).", "HSE06 single point with band energies, 2 runs (34 atoms, 3×3×3 k-mesh, bands at 5 k-points, spin-polarised): 2.1 to 2.8 min each on 32 vCPUs.", "PBEsol+U single point, 2 runs (34 atoms, 8 k-points, spin-polarised): 33 to 37 s each on 4 vCPUs (AMD EPYC).", "PBEsol+U search for the lowest filling of the orbitals (34 atoms, 8 k-points, spin-polarised, light settings): 6.1 min on 4 vCPUs (AMD EPYC).", "HSE06 single point, unfinished (68 atoms, 4 k-points, spin-polarised, cell with vacuum): 13 h on 16 vCPUs (AMD EPYC).", "r²SCAN+U relaxation in a fixed cell, with its SCF unconverged, 2 runs (68 atoms, 4 k-points, spin-polarised, cell with vacuum): 6.6 min and 19 min (3 steps) on 16 vCPUs (AMD EPYC).", "r²SCAN+U relaxation in a fixed cell, 2 runs (68 atoms, 4 k-points, spin-polarised, cell with vacuum): 88 min (21 steps) and 90 min (22 steps) on 32 vCPUs (AMD EPYC).", "r²SCAN+U relaxation in a fixed cell, 3 runs (68 atoms, spin-polarised, cell with vacuum): from 36 min (4 k-points, 25 steps) to 47 min (25 k-points, 5 steps) on 16 vCPUs (AMD EPYC), summing to 2.0 h.", "r²SCAN+U single point, 3 runs (49 k-points, spin-polarised, cell with vacuum): from 13 min (68 atoms) to 38 min (102 atoms) on 32 vCPUs, summing to 64 min.", "r²SCAN+U single point, 3 runs (102 atoms, 9 k-points, spin-polarised, cell with vacuum): 19 to 26 min each on 16 vCPUs (AMD EPYC), summing to 70 min.", "Together these used 468 vCPU-hours.", "These runs were for 6 cuts of its faces together."]}}